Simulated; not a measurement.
{"formula": "Ti3Zn", "space_group": "I4/mmm", "property": "magnetic moments under pressure", "method": {"name": "r²SCAN, from cells of slightly less and more volume with the shape and atoms relaxed, at 0 K", "program": "dft", "known_error": "In our tests of r²SCAN on three strongly magnetic metals, the net moment's fall with pressure was within 12% of the measured one in two of them, but three times too small in YFe₂, and in 29 crystals whose d ln m/d ln V was 1 or more, another meta-GGA found no magnetic order in half, and typically differed by a factor of two in the rest."}, "caution": "The crystal's structure or ground state is in some doubt; see the notes after the results.", "values": {"log_moment_slope_with_log_volume": 5.56, "hydrostatic_bulk_modulus_GPa": 104}, "structure": {"cell": {"a": 3.928, "c": 8.397}, "sites": [["Ti", "2a", 0, 0, 0], ["Ti", "4d", 0, 0.5, 0.25], ["Zn", "2b", 0, 0, 0.5]], "relaxed_in": "r²SCAN", "starting_structure": "a calculated one from the Open Quantum Materials Database"}, "ground_state": {"method": "r²SCAN", "program": "dft", "energy_above_hull_meV_per_atom": 28, "magnetic_order": "antiferromagnetic"}, "notes_on_the_results": {"notes": ["With 2% less and more volume (steps of 0.02 in ln V), and the shape and atoms relaxed, in the same magnetic order, the pressure changes by +2.16 and −2.00 GPa, which is a bulk modulus of 104 GPa. Each 1% of volume changes a by 0.31% and c by 0.38%.", "The integral of the spin density's size, which is 0.45 μB per atom, changes by −11.77% when squeezed and by +10.49% when stretched, so d ln m/d ln V is 5.56.", "The remaining notes are on the crystal's structure and ground state.", "Another structure of this formula, one built by analogy with a form of Ti₃Hg, in space group Pm-3n, lies 18 meV per atom below the crystal.", "DFT often gives a metal weak moments that the real one lacks, so this one's may not be real.", "In its magnetic order, a distortion strains the crystal by up to 0.8% and shifts atoms by up to 0.01 Å, which is averaged out in the structure that is given."]}, "run_times": {"this_property": ["r²SCAN relaxation in a fixed cell, 7 runs (8 atoms, 800 k-points, spin-polarised): from 21 s to 51 s (both of those: 3 steps) on 16 vCPUs, summing to 4.3 min."]}}